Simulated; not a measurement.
{"material": "amorphous Ti₆₁Bi₃₉ oxide", "nominal_atomic_percent": {"Bi": 13.9, "O": 64.35, "Ti": 21.75}, "how_its_cells_were_made": "The learned potential PET-MAD-S 1.6 cooled 6 melts of about 101 atoms (starting temperature 3400 to 4200 K) at 76 to 93 K/ps, with its pressure corrected to DFT's, to 45% of their starting temperature, and then to 300 K in a few ps. VASP, in r²SCAN+rVV10 without spin, then relaxed each glass's atoms and volume at 0 K. Springs kept the hot anions from pairing. So fast a quench leaves more disorder than a real glass has, and the composition may really crystallise or unmix.", "cell": "Number 4 of 6. One cell's values scatter about the glass's.", "atoms_in_the_cell": {"Bi": 14, "O": 65, "Ti": 22}, "structure": {"method": "A learned potential's quench, last relaxed in r²SCAN+rVV10 by our DFT code.", "cubic_cell_side_angstrom": 11.005, "positions_angstrom": {"Bi": [[6.67, 7.41, 8.39], [5.09, 8.82, 4.42], [1.41, 4.75, 7.72], [4.6, 5.9, 1.41], [10.19, 2.6, 5.57], [3.14, 8.06, 9.54], [7.01, 0.8, 5.6], [1.09, 0.44, 3.38], [9.58, 9.06, 3.76], [0.79, 5.9, 0.68], [0.93, 0.11, 7.63], [1.86, 8.26, 5.51], [6.36, 3.1, 0.24], [8.74, 0.72, 1.64]], "O": [[10.67, 4.68, 5.62], [7.72, 9.41, 8.49], [10.09, 4.89, 8.28], [0.47, 6.72, 7.15], [3.0, 8.9, 3.68], [9.27, 6.81, 5.1], [4.9, 1.66, 1.05], [8.53, 9.48, 5.55], [0.66, 4.42, 3.15], [0.66, 8.59, 10.15], [6.6, 9.77, 0.01], [9.46, 0.19, 7.41], [0.82, 7.02, 4.11], [6.5, 2.09, 3.17], [8.22, 4.64, 3.83], [10.9, 9.11, 7.79], [8.29, 2.55, 7.62], [4.69, 4.31, 10.89], [3.62, 10.89, 2.16], [10.97, 2.33, 7.49], [3.15, 3.78, 8.74], [9.94, 6.41, 10.36], [5.36, 0.13, 4.39], [9.77, 10.15, 0.7], [1.54, 0.6, 0.76], [2.78, 7.24, 0.91], [8.62, 4.48, 0.76], [1.04, 2.22, 4.66], [5.03, 8.49, 1.99], [2.87, 4.43, 5.44], [9.75, 6.36, 2.39], [9.88, 2.87, 9.99], [1.15, 9.3, 1.79], [5.75, 5.21, 4.73], [3.46, 2.27, 3.54], [7.88, 0.88, 9.71], [7.3, 7.0, 0.8], [5.59, 3.08, 8.76], [3.34, 6.04, 7.62], [4.82, 0.53, 9.66], [0.54, 9.96, 4.91], [3.23, 4.79, 2.61], [5.58, 5.19, 7.4], [5.14, 9.05, 8.63], [6.52, 7.5, 6.18], [9.85, 0.27, 3.41], [3.9, 9.59, 6.07], [10.54, 1.94, 1.41], [7.52, 4.7, 9.25], [2.62, 9.93, 8.38], [4.87, 6.57, 9.83], [2.65, 1.72, 10.08], [0.05, 0.57, 9.63], [3.42, 1.2, 7.33], [7.18, 7.15, 3.36], [6.44, 2.92, 5.77], [3.31, 9.68, 0.02], [1.34, 6.18, 9.5], [7.97, 5.12, 6.55], [9.12, 7.4, 7.9], [6.35, 4.49, 2.08], [1.13, 3.87, 0.1], [6.04, 0.22, 7.37], [7.72, 9.76, 2.59], [3.85, 7.04, 5.11]], "Ti": [[9.66, 5.92, 6.78], [2.97, 8.93, 1.82], [6.95, 3.77, 7.45], [6.57, 10.63, 9.4], [4.73, 1.2, 2.94], [4.22, 5.58, 5.97], [10.65, 5.73, 3.91], [10.88, 7.37, 8.93], [8.06, 5.73, 1.95], [0.45, 10.09, 0.19], [9.17, 4.68, 9.93], [4.25, 10.42, 7.57], [6.76, 8.65, 1.46], [6.63, 3.79, 3.89], [4.55, 4.95, 8.97], [3.93, 2.07, 8.79], [9.37, 1.56, 8.74], [7.36, 6.39, 4.99], [0.55, 2.19, 10.96], [2.33, 3.8, 3.79], [9.13, 9.38, 7.27], [3.51, 0.52, 0.26]]}}, "density": {"method": "The volume that VASP's r²SCAN+rVV10 gave after the learned potential's quench.", "known_error": "It was 4% from the measured density (root mean square) in 45 oxide glasses and dense films.", "g_per_cm3": 6.25}, "thermal_conductivity": {"method": "Calculated by the harmonic theory of Allen and Feldman, in r²SCAN+rVV10 without spin, by our plane-wave PAW DFT code. That relaxed the cell's atoms again at its volume, to 0.003 eV/Å, and found its force constants by perturbation theory, at 500 eV and Γ. They were interpolated to 4×4×4 wavevectors, with the long-ranged forces of the Born charges. A mode's diffusivity sums its couplings to the others by the heat flux, and we gave that sum's delta function a Gaussian's standard deviation of 1.1 meV, which is four spacings of the lower half of the modes. The modes have Bose–Einstein statistics, and the structure is frozen at every temperature. Anharmonicity, the long free paths of sound waves, any electrons' heat and a film's interfaces are left out.", "known_error": "It usually reads low, and it failed its check on films. For about 55 bulk oxide glasses at room temperature, it gave a median 0.8 of the measured value, and 0.65 to 1.1 for eight in ten. About a quarter of those were measured as diffusivities, which we multiplied by our own heat capacities. For 19 oxide and nitride films the median was 0.8 too, but that range was 0.5 to 1.6, and it predicted the changes between one laboratory's films no better than assuming none. In–Zn and In–Ga–Zn oxides read 0.45 to 0.75, and no oxide of Hf or Zr could be checked. Other temperatures are nearly unchecked, and the cold values can be much lower still, as Si₃N₄'s was at 100 K.", "at_300_k_w_per_m_k": 0.807, "along_x_y_and_z_at_300_k_w_per_m_k": [0.725, 0.861, 0.834], "by_temperature_w_per_m_k": {"100 K": 0.363, "150 K": 0.529, "200 K": 0.653, "250 K": 0.742, "300 K": 0.807, "400 K": 0.888, "500 K": 0.933, "600 K": 0.96}}, "dielectric_response": {"method": "Perturbation theory in r²SCAN+rVV10 by our DFT code, on a shifted 2×2×2 mesh, with the ions' part from the harmonic modes at Γ. One soft mode can dominate that part in a cell.", "known_error": "These weren't themselves checked against measurements. In 356 oxide cells both constants were a median 2% above those of a method in VASP, whose static constant erred by about 25% against measured oxides. That one was 1.6 to 1.8 times too high for five of nine films with much La or Zr, and only 0.4 to 0.6 of the four highest measured constants, those of Nb₂O₅, SrTa₂O₆, LaLuO₃ and a bismuth borate.", "electronic_dielectric_constant": 5.61, "static_dielectric_constant": 36.7, "mean_born_charges_e": {"Bi": 4.55, "O": -2.74, "Ti": 5.2}}, "run_times": ["r²SCAN+rVV10 relaxation, perturbation theory with a field and Allen–Feldman sums in our DFT code (101 atoms): 769 s on 16 vCPUs (AMD EPYC)."]}